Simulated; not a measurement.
{"compound": "Zn2(C6H19N4Si)2(Et)2", "formula": "C16H48N8Si2Zn2", "g_per_mol": 539.5, "ligands_with_charges_guessed_from_their_bond_lengths": {"C6H19N4Si": "CN(C)[Si]([NH-])(N(C)C)N(C)C, bound by 2 N to 2 metal atoms", "Et": "C[CH2-], bound by 1 C"}, "crystal": "The start is a measured structure (at 150 K, Cosham et al., 2014, doi:10.1039/c3dt52602j; COD 7028306). As it's used here, it's in P2_1/c and is made of molecules, with 2 C16H48N8Si2Zn2 in a primitive cell.", "method": "Plane-wave PAW DFT in VASP 6.6.1, at 520 eV, without spin–orbit coupling. rev-vdW-DF2 relaxed the crystal, with its cell and in its starting symmetry unless a mode at Γ proved clearly unstable, and the free molecule. r²SCAN-D4, r²SCAN+rVV10 and, in all but the dearest crystals, PBE0-D4 are single points on those structures. The compound is taken to stay this crystal and to evaporate whole: melting, other crystal forms, the loss of a ligand and decomposition weren't calculated, so a value doesn't show that it can be sublimed. Each molecule is in a cube that keeps it over 9 Å from its images, with a dipole correction. The crystal's k-mesh is 2×2×1 for its energies, in a primitive cell of 7.8×9.3×18.1 Å, and repeats over at least 10.5 Å for its relaxation. PBE0's exact exchange is cut off at 7 Å in both phases. No other size of molecule was tried in the vapour. Its vibrations weren't calculated, so it has no vapour pressure, and the crystal's stability is untested.", "known_errors": ["In a check against measurements, rev-vdW-DF2 met our marks for enthalpies and temperatures, but missed our mark for changes between like compounds. They're mostly halides, carbonyls, cyclopentadienyls and β-diketonates, with no amide or alkoxide. Some vibrations, single points and gases' shapes were redone after its first scores.", "On 69 measured crystals the enthalpy's mean error was 13% in rev-vdW-DF2, 13% in r²SCAN-D4, 19% in r²SCAN+rVV10 and 11% in PBE0-D4, with biases of +8%, +3%, +17% and +3%. Part of that is the measurements', as two of one compound differ by 13% on average, in the 39 that have several. In rev-vdW-DF2 the change between 92 like pairs was off by 14 kJ/mol (81% of its mean size), with the right sign in 40 of the 53 changes of 10 kJ/mol or more.", "On 29, the kelvins at which a measured pressure is reached were off by 8%, 12%, 8% and 12%, in that order of methods, and the pressures by a mean 1.0, 1.6, 1.0 and 1.7 powers of ten. For the 16 metal-organics, hypothetical packings included, log10 of the calculated pressure over the measured one averaged +1.2, +1.9, +0.1 and +2.4, and 9 M(acac)3's entropies of sublimation were 12 to 20% too high, which r²SCAN+rVV10's high enthalpies offset.", "Hypothetical packings were off by 24% in 25 enthalpies and 15% in 6 temperatures, in rev-vdW-DF2. The worst temperature, ZrBr4's, was off by -44%.", "A second DFT program, our DFT code, repeated 44 early crystals' static energies on the same structures. It differed by a mean 1.5% in r²SCAN+rVV10, but was always lower in rev-vdW-DF2: by 4 to 7% for compounds with carbon, and by up to 18% for halides.", "In small crystals, 680 eV (six tested) or finer grids (five) moved the static energies by 0.6% at most. Another 3 Å on the least vacuum and the mesh's least repeat (eleven) moved them by up to 0.3%, or 2% in SbI3. A larger cell for the vibrations moved six crystals' entropies by up to 1.6%, and their lowest optical modes by up to 7%, but in 39 whose first cell had forces of over 0.04 eV/Å it moved the entropy by up to 6%, and in 17 of those a low mode by 10 to 58%. ", "For a random 30 early molecules of over 35 atoms, a longer search of the gas's shapes, from another seed, gained at most 0.6 kJ/mol (0.3% of the static energy). "], "spin": {"net_unpaired_electrons": "0", "about": "No other spin of the crystal's own molecule was calculated. The monomer's spin was chosen separately."}, "sublimation": [{"change": "Zn2(C6H19N4Si)2(Et)2, crystal → Zn2(C6H19N4Si)2(Et)2, gas", "static_energy_kJ_per_mol": {"rev-vdW-DF2": 162.3, "r²SCAN-D4": 148.5, "r²SCAN+rVV10": 171.1, "PBE0-D4": 136.5, "range": "34.6 kJ/mol, 22% of their mean size"}, "enthalpy_at_298_K_kJ_per_mol_guessed_as_2RT_less": {"rev-vdW-DF2": 157.3, "r²SCAN-D4": 143.6, "r²SCAN+rVV10": 166.1, "PBE0-D4": 131.6, "range": "34.5 kJ/mol, 23% of their mean size"}}, {"change": "1/2 Zn2(C6H19N4Si)2(Et)2, crystal → ZnC8H24N4Si (the monomer), gas", "static_energy_kJ_per_mol": {"rev-vdW-DF2": 140.0, "r²SCAN-D4": 146.8, "r²SCAN+rVV10": 160.7, "PBE0-D4": 138.7, "range": "22.0 kJ/mol, 15% of their mean size"}, "enthalpy_at_298_K_kJ_per_mol_guessed_as_2RT_less": {"rev-vdW-DF2": 135.1, "r²SCAN-D4": 141.8, "r²SCAN+rVV10": 155.8, "PBE0-D4": 133.7, "range": "22.1 kJ/mol, 16% of their mean size"}}], "parts_of_the_first_static_energy_kJ_per_mol": {"parting_the_rigid_molecules_in_rev-vdW-DF2": 167.4, "their_relaxing_in_the_gas_in_rev-vdW-DF2": -5.1, "the_D4_term_of_r²SCAN-D4": 98.7, "the_D4_term_of_PBE0-D4": 152.7}, "in_rev-vdW-DF2": {"mean_bonds_Å": {"measured": {"Zn–C": 1.987, "Zn–N": 2.165}, "relaxed_crystal": {"Zn–C": 1.982, "Zn–N": 2.182}, "gas": {"Zn–C": 1.977, "Zn–N": 2.204}}, "crystal": {"density_g_per_cm3": 1.379, "short_contacts_between_molecules_Å": {"H···H": 2.13, "C···H": 2.72, "N···H": 2.77, "Zn···C": 4.26}, "space_group": "P2_1/c", "hall_symbol": "-P 2ybc", "cell_Å_and_degrees": [7.847, 18.064, 11.211, 90.0, 125.141, 90.0], "fractional_sites": "Zn 0.0246 0.9369 0.0928; Si 0.1939 0.9090 0.9310; N 0.1456 0.9252 0.7626; N 0.4168 0.8562 0.0400; N 0.9705 0.8621 0.9003; N 0.2022 0.9867 0.0224; C 0.2297 0.9890 0.7341; C 0.0512 0.8710 0.6458; C 0.5107 0.8421 0.1937; C 0.4975 0.8073 0.9803; C 0.2935 0.9178 0.4142; C 0.7632 0.8792 0.7689; C 0.9871 0.7833 0.9367; C 0.1233 0.8793 0.2721; H 0.3482 0.9726 0.7144; H 0.1057 0.0193 0.6356; H 0.3023 0.0277 0.8268; H 0.0085 0.8204 0.6779; H 0.9081 0.8928 0.5449; H 0.1594 0.8545 0.6169; H 0.6821 0.8492 0.2587; H 0.4486 0.8804 0.2360; H 0.4813 0.7846 0.2134; H 0.4305 0.8216 0.8660; H 0.6693 0.8127 0.0429; H 0.4619 0.7481 0.9841; H 0.4351 0.9291 0.4181; H 0.3438 0.8847 0.5125; H 0.2402 0.9718 0.4276; H 0.6425 0.8701 0.7892; H 0.7540 0.9372 0.7359; H 0.7233 0.8436 0.6756; H 0.9642 0.7474 0.8484; H 0.8674 0.7682 0.9552; H 0.1408 0.7710 0.0369; H 0.9873 0.8683 0.2752; H 0.1791 0.8244 0.2647; H 0.3471 0.0090 0.0934"}, "gas": {"Zn2(C6H19N4Si)2(Et)2": {"search": "The learned potential OrbMol-v2 relaxed 40 shaken starts, with any groups turned, and no other isomer tried. DFT relaxed the shape that it has in the crystal's start, and the potential's lowest. They ended within 0.3 kJ/mol.", "ligand_atoms_at_bonding_distance": "Zn has 1 C and 3 N (×2)", "dipole_D": 0.0, "structure_Å": "Zn -0.115 -1.290 -0.734; Zn 0.115 1.290 0.734; Si 1.561 -1.425 1.578; Si -1.561 1.425 -1.578; N 2.686 -0.483 2.487; N 1.310 -2.981 2.289; N -2.686 0.483 -2.487; N -1.310 2.981 -2.289; N 2.215 -1.577 -0.076; N -2.215 1.577 0.076; N 0.048 -0.652 1.310; N -0.048 0.652 -1.310; C 4.127 -0.632 2.402; C 2.258 0.232 3.679; C 0.171 -3.836 2.001; C 2.358 -3.673 3.020; C -2.258 -0.232 -3.679; C -4.127 0.632 -2.402; C -2.358 3.673 -3.020; C -0.171 3.836 -2.001; C -2.374 -3.142 -1.128; C 2.374 3.142 1.128; C 2.957 -0.473 -0.688; C 2.699 -2.873 -0.556; C -2.957 0.473 0.688; C -2.699 2.873 0.556; C -0.889 -2.952 -1.475; C 0.889 2.952 1.475; H 4.625 0.350 2.276; H 4.550 -1.097 3.316; H 4.406 -1.266 1.548; H 1.167 0.371 3.668; H 2.532 -0.308 4.610; H 2.724 1.235 3.723; H -0.279 -4.218 2.938; H -0.599 -3.283 1.446; H 0.455 -4.720 1.391; H 2.793 -4.512 2.436; H 3.170 -2.982 3.284; H 1.960 -4.102 3.960; H -2.724 -1.235 -3.723; H -1.167 -0.371 -3.668; H -2.532 0.308 -4.610; H -4.625 -0.350 -2.276; H -4.550 1.097 -3.316; H -4.406 1.266 -1.548; H -2.793 4.512 -2.436; H -3.170 2.982 -3.284; H -1.960 4.102 -3.960; H 0.599 3.283 -1.446; H 0.279 4.218 -2.938; H -0.455 4.720 -1.391; H -2.538 -3.201 -0.037; H -2.799 -4.067 -1.561; H -2.988 -2.302 -1.494; H 2.988 2.302 1.494; H 2.538 3.201 0.037; H 2.799 4.067 1.561; H 2.643 0.491 -0.263; H 4.050 -0.573 -0.533; H 2.782 -0.447 -1.780; H 3.776 -3.021 -0.333; H 2.571 -2.949 -1.651; H 2.132 -3.690 -0.091; H -2.782 0.447 1.780; H -2.643 -0.491 0.263; H -4.050 0.573 0.533; H -3.776 3.021 0.333; H -2.571 2.949 1.651; H -2.132 3.690 0.091; H -0.766 -2.942 -2.572; H -0.309 -3.820 -1.116; H 0.766 2.942 2.572; H 0.309 3.820 1.116; H -0.678 -0.862 1.999; H 0.678 0.862 -1.999"}, "ZnC8H24N4Si (the monomer)": {"search": "The learned potential OrbMol-v2 relaxed 40 shaken starts, with its groups turned and its ligands swung about the metal. DFT relaxed the shape that it has in the crystal's start, and the potential's lowest. They ended within 0.3 kJ/mol. The potential then pulled loose donor atoms onto the metal, and searched again if that helped. DFT relaxed the result, which gained under 0.3 kJ/mol, if anything.", "net_unpaired_electrons": 0, "ligand_atoms_at_bonding_distance": "Zn has 1 C and 1 N", "dipole_D": 0.45, "structure_Å": "Zn 1.653 -0.023 1.082; Si -0.584 0.594 -0.632; N 0.856 1.244 0.002; N -1.959 1.632 -0.494; N -0.389 0.081 -2.277; N -0.843 -0.801 0.423; C -1.872 3.058 -0.741; C -3.320 1.147 -0.390; C 0.827 -0.531 -2.780; C -1.508 -0.066 -3.190; C 2.101 -2.740 2.046; C 2.560 -1.286 2.232; C -1.394 -0.606 1.762; C -1.161 -2.118 -0.114; H 1.325 2.075 -0.348; H -2.322 3.346 -1.715; H -2.400 3.629 0.048; H -0.822 3.385 -0.741; H -3.335 0.056 -0.249; H -3.847 1.609 0.470; H -3.918 1.375 -1.298; H 1.657 -0.356 -2.082; H 0.720 -1.628 -2.928; H 1.108 -0.099 -3.761; H -2.385 0.479 -2.817; H -1.253 0.342 -4.188; H -1.798 -1.129 -3.338; H 2.253 -3.092 1.014; H 1.030 -2.863 2.272; H 2.652 -3.429 2.710; H 3.644 -1.202 2.048; H 2.407 -0.968 3.277; H -0.946 -1.318 2.482; H -1.191 0.418 2.113; H -2.492 -0.762 1.788; H -2.258 -2.291 -0.173; H -0.740 -2.914 0.527; H -0.743 -2.232 -1.123"}}}, "run_times": ["r²SCAN single point on a molecule, to choose its spin, in VASP (76 atoms): 85 s on 32 vCPUs (AMD EPYC).", "rev-vdW-DF2 relaxation of a crystal and its cell in VASP (152 atoms): 1,140 s on 16 vCPUs (AMD EPYC).", "single points on a crystal, up to r²SCAN+rVV10, in VASP (152 atoms): 875 s on 16 vCPUs (AMD EPYC).", "single points on a crystal, up to PBE0, in VASP (152 atoms): 5,104 s on 16 vCPUs (Intel Xeon).", "rev-vdW-DF2 single point on a molecule in its crystal's shape, in VASP (76 atoms): 141 s on 32 vCPUs (AMD EPYC).", "a search of a molecule's shapes, with the learned potential OrbMol-v2, 4 runs (38 to 76 atoms): 109 to 233 s each on 8 vCPUs (AMD EPYC, Intel Xeon).", "rev-vdW-DF2 relaxation of a molecule in VASP, 2 runs (76 atoms): 688 to 789 s each on 32 vCPUs (AMD EPYC, Intel Xeon).", "single points on a molecule, up to r²SCAN+rVV10, in VASP (76 atoms): 1,130 s on 32 vCPUs (AMD EPYC).", "single points on a molecule, up to PBE0, in VASP (76 atoms): 576 s on 32 vCPUs (AMD EPYC).", "r²SCAN single point on a molecule, to choose its spin, in VASP (38 atoms): 55 s on 16 vCPUs (AMD EPYC).", "rev-vdW-DF2 relaxation of a molecule in VASP, 3 runs (38 atoms): 459 to 1,451 s each on 16 vCPUs (AMD EPYC).", "single points on a molecule, up to r²SCAN+rVV10, in VASP (38 atoms): 470 s on 16 vCPUs (AMD EPYC).", "single points on a molecule, up to PBE0, in VASP (38 atoms): 204 s on 16 vCPUs (AMD EPYC)."]}